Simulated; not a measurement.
{"formula": "YSc2HfAs4", "space_group": "P2/m", "property": "optical response and colour of a metal", "method": {"name": "r²SCAN", "program": "dft", "known_error": "In our tests on 21 metals, its reflectance near 633 nm missed the measured one by 4 percentage points in the median, but by 19 to 28 in copper, TiN and AuAl₂, and in an earlier test by 38 in VN."}, "notes": ["The spectrum is that of independent particles, without local fields or spin–orbit coupling. The free electrons' damping isn't calculated, but taken as 0.1 eV. The transitions between bands are smeared by 0.1 eV, and their lifetimes, which would smooth peaks and dips, are left out.", "A reflectance is a flat surface's at normal incidence, and the colour is that of its mirror reflection in daylight. They and ε are means over polarisations. The film is free-standing and has that mean ε, and the sunlight is AM1.5G. The sphere is far smaller than the wavelength, and a value for a range is a mean over photon energy.", "The lowest plasmon is taken as the first energy at which ε₁ rises through zero with an ε₂ under 2, or under 5 if that zero is sharp. The strongest peak of energy loss can lie far higher. Over 8 eV ε₁ often grazes zero, so the plasmon can be many eV wide, and another zero could have counted. Its energy hasn't been tested against measurement."], "values": {"unscreened_plasma_energy_of_free_electrons_eV": 4.01, "polarisation_of_plasmon_and_onset": "none, as they are those of the mean ε", "lowest_plasmon_eV": 17.54, "interband_onset_eV": null, "reflectance_percent": {"450 nm": 41, "550 nm": 40, "633 nm": 37, "650 nm": 36}, "permittivity_at_633_nm": {"ε1": 9.6, "ε2": 9.7}, "interband_ε2": {"0.5 eV": 3.4, "0.75 eV": 4.2, "1 eV": 6.0, "1.25 eV": 8.1, "1.5 eV": 8.5, "2 eV": 9.8, "3 eV": 11, "5 eV": 9.3}, "colour_CIELAB": {"L*": 69, "a*": -2, "b*": -2, "C*": 3}, "sunlight_absorbed_by_an_opaque_piece_percent": 59, "daylight_through_a_10_nm_film_percent": 35, "width_of_hyperbolic_range_eV": 0.0, "absorption_of_a_small_sphere_in_water_um2_per_um3": {"400 to 700 nm": 12, "700 to 1350 nm": 7.8}, "mean_interband_ε2_from_800_to_2500_nm": 6.2}, "structure": {"cell": {"a": 6.763, "b": 3.914, "c": 6.787, "beta": 109.34}, "sites": [["Y", "1a", 0, 0, 0], ["Sc", "1e", 0.5, 0.5, 0], ["Sc", "1g", 0.5, 0, 0.5], ["Hf", "1f", 0, 0.5, 0.5], ["As", "2m", 0.2523, 0, 0.7419], ["As", "2n", 0.2587, 0.5, 0.2622]], "relaxed_in": "r²SCAN", "starting_structure": "a calculated one from the Alexandria database"}, "ground_state": {"method": "r²SCAN", "program": "dft", "energy_above_hull_meV_per_atom": 21, "magnetic_order": "none"}, "notes_on_the_results": {"notes": ["The mean ε₁ first rises through zero at 0.95 eV, but with an ε₂ of 7.2 that is too damped to count as a plasmon. The lowest zero that is sharp, or has little loss, is the plasmon at 17.54 eV.", "Up to 8 eV, the mean ε₂ of the transitions between bands has a local peak of 13 at 2.6 eV. It is already over 1 at 0.3 eV, the lowest energy that is looked at, so no onset is given. A clear window, in which it stays under 1 just above the plasmon, is looked for only where the plasmon lies under 5 eV.", "Between 0.5 and 5 eV, a small sphere of it in water absorbs with its most prominent peak at 0.88 eV, where its cross-section for each volume is 13 μm² per μm³ and ε is −2.9 + 6.7i for the polarisation that absorbs most. By 5 eV that cross-section has risen further, to 49. The sphere's plasmon needs ε₁ near −3.5 and a small ε₂.", "From 5.14 eV to 6.02 eV, ε₁ is negative for one polarisation and positive for another. But to count as hyperbolic it has to be larger in size than ε₂ in both, and no such range is 0.05 eV wide. Within that stretch it comes nearest at 5.92 eV, where ε is −0.95 + 7.8i at 7° from c and 0.26 + 8.1i nearly perpendicular to the bc plane."]}, "run_times": {"this_property": ["r²SCAN single point with independent-particle optics (8 atoms, 336 k-points, 84-point k-mesh for the optics, 130 bands, k·p interpolation between the k-points): 91 s on 4 vCPUs (AMD EPYC)."]}}